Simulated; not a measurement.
{"formula": "FrGdZnSe3", "space_group": "Cmcm", "property": "relaxed structure and formation energy", "method": {"name": "r²SCAN+rVV10", "program": "dft", "known_error": "On compounds with a large volume per atom in our tests, it missed measured formation enthalpies by 0.06 eV per atom and volumes by 1.7% on average."}, "notes": ["DFT took every step of the relaxation. No distortion of lower symmetry was looked for, except any that an order of spins or orbitals brings, so the crystal may be unstable against one.", "The values with spin–orbit coupling rest on a further run, with no atom moved and the spins started along c. All the others leave it out.", "The hull is built from a list of measured and predicted phases of these elements, in the same method. Most of those were relaxed by a learned potential and then loosely by DFT, which in a few left the potential's cell as it was.", "A label such as Se1 counts that element's sites, in the structure's order.", "Our list of phases has no other structure of this formula, so none was compared.", "Nearly all the compounds of Fr from which the hull is built are copies of like elements' compounds, so a missing competing phase is likelier than usual.", "Francium has no stable isotope, so this crystal is radioactive.", "Its gap is called direct or indirect in the zone of the magnetic cell, which is twice as large as the crystal's primitive cell and folds its bands.", "The gap in r²SCAN+rVV10 is typically 20 to 30% too narrow, by our tests.", "With spin–orbit coupling a gap in r²SCAN+rVV10 is usually too narrow, so it needn't be nearer the real one than the gap without.", "r²SCAN+rVV10 can choose the wrong magnetic order, or give one to a crystal that really has none."], "caution": "Some of these results are doubtful; see the notes after them.", "values": {"formation_energy_eV_per_atom": -1.619, "energy_above_hull_meV_per_atom": 0, "band_gap_eV": 2.52, "gap_is_direct": true, "least_direct_gap_eV": 2.52, "density_g_per_cm3": 6.13, "volume_Å3_per_atom": 30.8, "magnetic_order": "antiferromagnetic", "kind_of_order_is_decided_in_this_method": true, "net_moment_μB_per_formula_unit": 0.0, "formation_energy_with_spin_orbit_eV_per_atom": -1.619, "band_gap_with_spin_orbit_eV": 2.41, "dimensions_of_bonding": 3, "is_polar": false, "nearest_neighbours_Å": {"Zn–Se": 2.43, "Gd–Se": 2.88, "Fr–Se": 3.68}, "neighbours": {"Fr": "8 Se (2 at 3.68, 4 at 3.74 and 2 at 3.94 Å)", "Gd": "6 Se (2 at 2.88 and 4 at 2.89 Å) [GdSe₆ octahedron]", "Zn": "4 Se (2 at 2.43 and 2 at 2.56 Å) [ZnSe₄ tetrahedron, angles 107 to 119°]", "Se1": "2 Zn at 2.56 Å (109° apart), 2 Gd at 2.88 Å and 2 Fr at 3.68 Å", "Se2": "1 Zn at 2.43 Å, 2 Gd at 2.89 Å and 3 Fr (2 at 3.74 and 1 at 3.94 Å)"}, "shortest_distances_of_other_pairs_Å": {"Gd–Zn": 3.51}, "lowest_mixture_of_other_formulas": [{"formula": "FrGdSe2", "space_group": "P6_3/mmc", "share_of_atoms": 0.667, "formation_energy_eV_per_atom": -1.969, "structure_is_by_analogy": true}, {"formula": "ZnSe", "space_group": "F-43m", "share_of_atoms": 0.333, "formation_energy_eV_per_atom": -0.828, "structure_is_from": "the Materials Project"}], "energy_above_that_mixture_meV_per_atom": -31}, "structure": {"cell": {"a": 4.167, "b": 16.111, "c": 11.011}, "sites": [["Fr", "4c", 0, 0.26, 0.25], ["Gd", "4a", 0, 0, 0], ["Zn", "4c", 0, 0.5406, 0.25], ["Se", "4c", 0, 0.948, 0.25], ["Se", "8f", 0, 0.3825, 0.5602]], "relaxed_in": "r²SCAN+rVV10", "before_relaxation": {"source": "a guess, made by putting other elements into another crystal's structure, with its cell estimated from like compounds, by learned potentials and a fit to DFT's volumes", "space_group": "Cmcm", "cell": {"a": 4.228, "b": 16.127, "c": 11.141}, "sites": [["Fr", "4c", 0, 0.2567, 0.25], ["Gd", "4a", 0, 0, 0], ["Zn", "4c", 0, 0.5378, 0.25], ["Se", "4c", 0, 0.9447, 0.25], ["Se", "8f", 0, 0.3829, 0.5621]]}}, "notes_on_the_results": {"notes": ["Through its 6 Se, Gd shares edges with 2 Gd and 4 Zn, and corners with 2 Gd (Gd–Se–Gd 146°). Through its 4 Se, Zn shares edges with 4 Gd, and corners with 2 Zn (Zn–Se–Zn 109°). That count leaves out Fr.", "The formation energy is relative to bcc Fr (a calculated form, as the solid has never been made), ferromagnetic hcp Gd, hcp Zn and trigonal Se.", "The relaxed crystal is itself among the listed phases, one built by analogy with a form of CsGdZnSe₃.", "Its band edges weren't searched for again with spin–orbit coupling, so its gap with that may be too wide."]}, "run_times": {"relaxation_and_ground_state": ["r²SCAN+rVV10 single point, 10 runs (spin-polarised): from 74 s (12 atoms, 20 k-points, light settings) to 3.2 min (12 atoms, 24 k-points) on 4 vCPUs (Intel Xeon), summing to 23 min.", "r²SCAN+rVV10 single point, 6 runs (spin-polarised): from 34 s (24 atoms, 12 k-points, light settings) to 5.0 min (24 atoms, 72 k-points) on 16 vCPUs (Intel Xeon), summing to 10 min.", "r²SCAN+rVV10 relaxation, with its SCF unconverged (12 atoms, 24 k-points, spin-polarised, 2 steps): 4.2 min on 16 vCPUs (Intel Xeon).", "r²SCAN+rVV10 relaxation (12 atoms, 24 k-points, spin-polarised, 7 steps): 8.4 min on 16 vCPUs (Intel Xeon).", "r²SCAN+rVV10 single point with band energies, 3 runs (24 atoms, spin-polarised): from 2.0 min (8 k-points, bands at 10 k-points) to 6.5 min (72 k-points, bands at 59 k-points) on 16 vCPUs (Intel Xeon), summing to 15 min.", "r²SCAN+rVV10+SOC single point with band energies, with its SCF unconverged (24 atoms, 8 k-points, bands at 10 k-points): 40 min on 16 vCPUs (Intel Xeon).", "r²SCAN+rVV10+SOC single point with band energies (24 atoms, 8 k-points, bands at 10 k-points): 28 min on 16 vCPUs (Intel Xeon).", "Together these used 30 vCPU-hours."]}}